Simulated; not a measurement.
{"film": "amorphous In–Ga–Zn oxide (In:Ga:Zn = 2:1:1)", "defect": "none", "method": "Plane-wave PAW DFT in VASP 6.6.1, with the potentials In_d, Ga_d_GW, Zn, O and H, at 450 eV, in a periodic amorphous cell of about 72 metal atoms, made self-consistent at the one k-point (¼, ¼, ¼). Each run begins with a rough one in PBEsol, which in a charged cell gives a BRMIX warning, as it starts from neutral atoms. Every run is a single point at a structure that r²SCAN relaxed in our DFT code, in a cell that a learned potential had quenched. r²SCAN and LAK are meta-GGAs, and HSE06 is a screened hybrid. A shift is a core electron's binding energy, as XPS sees it, less its element's mean in the perfect cell. An initial-state shift has no hole, and is that of the depth of r²SCAN's 1s level, for the metals too. A shift with the hole comes from the cost in total energy of taking an electron from one atom's O 1s, In 3d, Ga 2p or Zn 2p shell and out of the cell, while the valence electrons relax, without spin, and the atoms and the other core electrons are held. That cost less the 1s level's depth is set against its mean over eight O, or two atoms of that metal, drawn at random from the perfect cell, and the difference is added to the initial-state shift. So a cell's drawn atoms of one element have the same mean shift in every method, and the methods' agreement on the metals is partly by construction. The crystals were relaxed in r²SCAN in VASP, and then run likewise. In, Ga and Zn count as bonded to O within 2.65, 2.35 and 2.5 Å, and to H within 2.45, 2.2 and 2.25, and H to O within 1.3.", "film's_making": "The film is modelled by 8 cubic, periodic and stoichiometric cells of 171 atoms, with no surface and no hydrogen of their own. A learned potential cooled each from a melt, at 10 K/ps from 1,900 to 700 K, at no pressure. r²SCAN relaxed the cells to zero pressure, though a cube keeps a shear stress of about 1 GPa, and aged them: it put a vacancy (neutral, and +2) or a proton at each O, or a hydride beside each metal atom, relaxed, undid that and relaxed again, and kept any form that was over 0.04 eV lower with no O–O or metal–metal bond. A wider search can still find lower ones. A sputtered or ALD film isn't made so, and its structure may differ.", "known_errors": "An initial-state shift can have the wrong sign beside a defect: in our first 450 or so defects, r²SCAN's hole added 0.4 to 1.0 eV at a hydroxyl, and took 0.3 to 1.0 eV from a metal with trapped electrons, 0.2 ± 0.1 from a hydride's metal and 0.1 ± 0.2 from an O beside a vacancy. Beside a charged defect that was alone, with no free carriers, the shifts would be roughly 0.2 eV higher for each positive charge and lower for each negative one, which can be 100% of them, and that isn't added. The few drawn atoms leave the zero of the shifts with a hole unsure by about 0.04 eV, or 8% of a shift of 0.5 eV. In five defects' cells, a cutoff of 600 eV or four k-points moved r²SCAN's shifts by at most 0.01 eV, or 2% of their mean size. Between gases, such shifts were within about 5% of those of PySCF with all electrons, though each metal had only two or three gases. No larger cell was tried, and no second code has repeated a film.", "lab_check": "Against hydroxyls' measured O 1s shifts in eight crystalline hydroxides and oxyhydroxides, r²SCAN's were 14% (0.16 eV) off on average, mostly too small, which passes our bar of 25%. LAK's and HSE06's were 12% off. In amorphous InGaZnO₄, ZnGa₂O₄ and ZnAl₂O₄, seven separations of O 1s from a metal's line, less the same in that metal's own oxide, were 92% (0.23 eV) off in r²SCAN, which misses that bar, though the sources themselves scatter by 0.1 to 0.3 eV. The shifts of metal–metal bonds in GaSe and InSe had the right sign and were 33% too small, but are too few for a test. No shift at a vacancy or a hydride was checked.", "summary_of": "XPS shifts", "density_g/cm³": 6.1, "cells": 8, "the Ga 2p shift of an atom drawn at random, with the hole, in eV": {"values": 16, "mean": {"r²SCAN": -0.07, "LAK": -0.07, "HSE06": -0.07}, "standard_deviation": {"r²SCAN": 0.24, "LAK": 0.25, "HSE06": 0.25}, "least": {"r²SCAN": -0.45, "LAK": -0.48, "HSE06": -0.46}, "most": {"r²SCAN": 0.42, "LAK": 0.44, "HSE06": 0.43}, "mean_by_the_atom's_neighbours,_or_for_a_hydroxyl's_H_by_its_O's": {"4 O (10 values)": {"r²SCAN": -0.09, "LAK": -0.09, "HSE06": -0.08}, "5 O (5 values)": {"r²SCAN": -0.02, "LAK": 0.0, "HSE06": -0.02}}}, "the In 3d shift of an atom drawn at random, with the hole, in eV": {"values": 16, "mean": {"r²SCAN": -0.04, "LAK": -0.04, "HSE06": -0.04}, "standard_deviation": {"r²SCAN": 0.31, "LAK": 0.31, "HSE06": 0.32}, "least": {"r²SCAN": -0.61, "LAK": -0.61, "HSE06": -0.62}, "most": {"r²SCAN": 0.73, "LAK": 0.73, "HSE06": 0.75}, "mean_by_the_atom's_neighbours,_or_for_a_hydroxyl's_H_by_its_O's": {"5 O (7 values)": {"r²SCAN": 0.08, "LAK": 0.07, "HSE06": 0.09}, "6 O (9 values)": {"r²SCAN": -0.13, "LAK": -0.13, "HSE06": -0.14}}}, "the O 1s shift of an atom drawn at random, with the hole, in eV": {"values": 64, "mean": {"r²SCAN": 0.0, "LAK": 0.0, "HSE06": 0.0}, "standard_deviation": {"r²SCAN": 0.37, "LAK": 0.38, "HSE06": 0.38}, "least": {"r²SCAN": -0.74, "LAK": -0.77, "HSE06": -0.75}, "most": {"r²SCAN": 1.0, "LAK": 1.01, "HSE06": 1.03}, "mean_by_the_atom's_neighbours,_or_for_a_hydroxyl's_H_by_its_O's": {"In2Ga (7 values)": {"r²SCAN": -0.18, "LAK": -0.19, "HSE06": -0.18}, "In2GaZn (8 values)": {"r²SCAN": 0.07, "LAK": 0.06, "HSE06": 0.06}, "In3 (6 values)": {"r²SCAN": -0.4, "LAK": -0.4, "HSE06": -0.39}, "In3Ga (7 values)": {"r²SCAN": 0.16, "LAK": 0.17, "HSE06": 0.17}, "In3Zn (7 values)": {"r²SCAN": 0.02, "LAK": 0.01, "HSE06": 0.02}, "In4 (7 values)": {"r²SCAN": -0.2, "LAK": -0.2, "HSE06": -0.19}, "InGa2 (6 values)": {"r²SCAN": 0.28, "LAK": 0.3, "HSE06": 0.28}, "InGa2Zn (4 values)": {"r²SCAN": 0.59, "LAK": 0.59, "HSE06": 0.61}, "InGaZn (5 values)": {"r²SCAN": -0.08, "LAK": -0.08, "HSE06": -0.1}}}, "the Zn 2p shift of an atom drawn at random, with the hole, in eV": {"values": 16, "mean": {"r²SCAN": -0.16, "LAK": -0.16, "HSE06": -0.16}, "standard_deviation": {"r²SCAN": 0.29, "LAK": 0.29, "HSE06": 0.29}, "least": {"r²SCAN": -0.57, "LAK": -0.56, "HSE06": -0.57}, "most": {"r²SCAN": 0.45, "LAK": 0.45, "HSE06": 0.47}}, "the binding energy of O 1s less Ga 2p's, less the same in crystalline β-Ga₂O₃, in eV": {"values": 8, "mean": {"r²SCAN": -0.37, "LAK": -0.36, "HSE06": -0.36}, "standard_deviation": {"r²SCAN": 0.07, "LAK": 0.07, "HSE06": 0.08}, "least": {"r²SCAN": -0.45, "LAK": -0.46, "HSE06": -0.44}, "most": {"r²SCAN": -0.28, "LAK": -0.24, "HSE06": -0.25}}, "the binding energy of O 1s less In 3d's, less the same in crystalline In₂O₃, in eV": {"values": 8, "mean": {"r²SCAN": 0.03, "LAK": 0.03, "HSE06": 0.01}, "standard_deviation": {"r²SCAN": 0.04, "LAK": 0.04, "HSE06": 0.05}, "least": {"r²SCAN": -0.01, "LAK": -0.03, "HSE06": -0.05}, "most": {"r²SCAN": 0.09, "LAK": 0.11, "HSE06": 0.07}}, "the binding energy of O 1s less Zn 2p's, less the same in crystalline ZnO, in eV": {"values": 8, "mean": {"r²SCAN": -0.46, "LAK": -0.42, "HSE06": -0.41}, "standard_deviation": {"r²SCAN": 0.09, "LAK": 0.1, "HSE06": 0.09}, "least": {"r²SCAN": -0.56, "LAK": -0.54, "HSE06": -0.49}, "most": {"r²SCAN": -0.26, "LAK": -0.21, "HSE06": -0.21}}}